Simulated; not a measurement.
{"formula": "Sc6NiP2", "space_group": "P-62m", "property": "electric field gradients and quadrupole couplings", "method": {"name": "r²SCAN", "program": "our DFT code", "known_error": "In our tests on 74 crystals, none a known magnet or with a U, 83 quadrupole couplings lay typically 10% from the measured ones, but small ones can be far off, and in four salts with nearly degenerate d orbitals Fe's Mössbauer splittings were mostly 1.6 to 3 times too large."}, "notes": ["The gradients are for atoms at rest. Vzz is the tensor's principal value of largest size. A coupling is the size of eQVzz/h, for the isotope's tabulated quadrupole moment Q (Stone, IAEA, INDC(NDS)-0833, 2021). A site's number counts its element's sites in the structure's order.", "The gradient at Ni is less sure than the known error says. In our repeats of gradients over 0.3 × 10²¹ V/m² that passed our other checks, our DFT code's and VASP's sizes differed by over a quarter at 17 of 48 sites of Ni and 12 of 44 of Ir, against 4% of all others.", "The gradients are those of the magnetic state, whose order, uneven filling of the orbitals or slight distortion can give a site a gradient or an asymmetry that the structure's symmetry forbids. Where it makes a site's atoms differ, the largest is given. An NQR line leaves out the hyperfine field of that order, which would split it.", "The remaining notes are on the crystal's structure and ground state.", "r²SCAN can give a metal moments that are too large, or that the real one lacks, and can choose the wrong order."], "caution": "Some of these results are doubtful; see the notes after them.", "values": {"sites": {"Sc1": {"Vzz_1e21_V_per_m2": -1.88, "asymmetry": 0.08, "Vzz_axis": "at right angles to c (towards a neighbouring Ni)", "isotope": "45Sc", "quadrupole_coupling_size_MHz": 10.0, "highest_NQR_line_MHz": 2.14}, "Sc2": {"Vzz_1e21_V_per_m2": 1.38, "asymmetry": 0.51, "Vzz_axis": "at right angles to c", "isotope": "45Sc", "quadrupole_coupling_size_MHz": 7.33, "highest_NQR_line_MHz": 1.53}, "Ni": {"Vzz_1e21_V_per_m2": 5.53, "asymmetry": 0.0, "isotope": "61Ni", "quadrupole_coupling_size_MHz": 21.7, "highest_NQR_line_MHz": 10.8}, "P": {"Vzz_1e21_V_per_m2": -0.22, "asymmetry": 0.0}}}, "structure": {"cell": {"a": 7.233, "c": 3.749}, "sites": [["Sc", "3f", 0.4125, 0, 0], ["Sc", "3g", 0.7502, 0, 0.5], ["Ni", "1a", 0, 0, 0], ["P", "2d", "1/3", "2/3", 0.5]], "relaxed_in": "r²SCAN", "starting_structure": "a guess, made by putting other elements into a structure that a learned potential had relaxed, and scaling its cell"}, "ground_state": {"method": "r²SCAN", "program": "our DFT code", "energy_above_hull_meV_per_atom": 38, "magnetic_order": "ferromagnetic"}, "notes_on_the_results": {"notes": ["At Ni and P, a coarser mesh of k-points may change the gradient by up to a quarter, or by 0.04 × 10²¹ V/m² where it is small."]}, "run_times": {"this_property": ["Our DFT code, r²SCAN single point with electric field gradients, 2 runs (9 atoms, spin-polarised): 25 s (1,377 k-points) and 99 s (3,168 k-points) on 16 vCPUs (AMD EPYC)."]}}